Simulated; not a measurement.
{"formula": "Ba2YCu3O7", "space_group": "Pmmm", "property": "surface energy and work function", "of": {"face": "(0 1 0)", "terminations": ["Ba2YO3, with Cu3O4 at 1.93 Å beneath it as cut", "Cu3O4, with Ba2YO3 at 1.93 Å beneath it as cut"]}, "method": {"name": "r²SCAN on a slab", "program": "dft", "known_error": "In our r²SCAN tests on four faces of Fe and Ni, work functions were 0.25 to 1.0 eV too low, and Fe's mean surface energy matched measurement; other magnets' are untested."}, "notes": ["The slab was started in the crystal's magnetic order, and no other was tried at the face.", "The surface stress is rough: in our test on one face of a metal, it went from 0.8 to 1.9 N/m with the mesh and the thickness.", "The moments are sizes, for each element's outermost atoms, however deep those lie. Each is within a sphere whose radius is about 0.4 of its atom's shortest bond, so a change in that bond at the face changes the value by that alone.", "The cut breaks 13.5 Ba–O (2.73 to 2.99 Å), 6.7 Cu–O (1.93 to 1.95 Å) and 4.5 Y–O (2.40 Å) bonds per nm², for the two new faces together.", "The slab's two sides differ, so its energy and stress are their means, and any pair of numbers is in the order of the terminations.", "The slab is bare and stoichiometric. A learned potential (PET-OMat) chose its cut and starting positions, from which r²SCAN relaxed it, with its middle held. A reconstruction may have been missed, and no other thickness was tried.", "The remaining notes are on the crystal's structure and ground state.", "Without a U, r²SCAN can turn an insulating oxide or halide with moments into a metal.", "r²SCAN can give a metal moments that are too large, or that the real one lacks, and can choose the wrong order."], "values": {"mean_surface_energy_J_per_m2": 1.14, "work_function_eV": [2.28, 6.16], "mean_tensile_surface_stress_averaged_over_directions_N_per_m": 2.4, "outer_atoms_move_out_from_slab_middle_A": [{"Y": -0.19, "O": {"least": -0.03, "greatest": 0.09}, "Ba": -0.09}, {"O": {"least": -0.11, "greatest": 0.15}, "Cu": -0.04}], "moment_within_spheres_of_topmost_atoms_μB": [{"Cu": {"least": 0.06, "greatest": 0.49}}, {"Cu": 0.55}], "their_moment_within_spheres_in_the_crystal_μB": [{"Cu": {"least": 0.01, "greatest": 0.4}}, {"Cu": {"least": 0.01, "greatest": 0.4}}]}, "measured": ["Measured on YBa2Cu3O7 (Pmmm): work function 6.1 eV (approximate)."], "structure": {"cell": {"a": 3.82, "b": 3.868, "c": 11.638}, "sites": [["Ba", "2q", 0, 0, 0.318], ["Y", "1a", 0, 0, 0], ["Cu", "1h", 0.5, 0.5, 0.5], ["Cu", "2t", 0.5, 0.5, 0.1455], ["O", "1d", 0.5, 0, 0.5], ["O", "2r", 0, 0.5, 0.1222], ["O", "2s", 0.5, 0, 0.1223], ["O", "2t", 0.5, 0.5, 0.3411]], "relaxed_in": "r²SCAN", "starting_structure": "a measured one from the Crystallography Open Database", "slab": {"atoms": 78, "thickness_A": 11.6, "surface_cell": {"a": 7.64, "b": 12.25, "gamma": 108.2}}}, "ground_state": {"method": "r²SCAN", "program": "dft", "energy_above_hull_meV_per_atom": 9, "magnetic_order": "antiferromagnetic"}, "run_times": {"this_property": ["The learned potential PET-OMat, first guess at the structure, which DFT may not use (26 atoms): 13 s on 4 vCPUs (AMD EPYC).", "The learned potential PET-OMat, screening and relaxations of candidate slabs, 4 runs: from 70 s (at most 96 atoms, 1 face) to 3.0 min (at most 140 atoms, 6 faces) on 16 vCPUs, summing to 7.0 min.", "r²SCAN relaxation in a fixed cell, 3 runs (spin-polarised, cell with vacuum): from 35 s (26 atoms, 49 k-points, 4 steps) to 6.0 min (78 atoms, 15 k-points, 7 steps) on 16 vCPUs (AMD EPYC), summing to 10 min.", "r²SCAN relaxation in a fixed cell (26 atoms, 49 k-points, spin-polarised, cell with vacuum, 4 steps): 3.8 min on 4 vCPUs (Intel Xeon Platinum 8175M).", "r²SCAN single point (26 atoms, 100 k-points, spin-polarised, cell with vacuum): 5 s on one H100 GPU.", "r²SCAN single point, 5 runs (spin-polarised): from 2.2 min (26 atoms, 600 k-points) to 5.0 min (78 atoms, 64 k-points, cell with vacuum) on 16 vCPUs (AMD EPYC), summing to 16 min.", "Together these used 9.1 vCPU-hours and 5 s of an H100.", "These runs were for 3 cuts of its faces together."]}}